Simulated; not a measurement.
{"formula": "AlSiCN", "space_group": "P3m1", "property": "band gap", "method": {"name": "HSE06, without phonons or spin–orbit coupling, but for the values that name the coupling", "program": "dft"}, "values": {"band_gap_eV": 4.41, "gap_type": "indirect", "valence_top_at": "Γ", "conduction_bottom_at": "K", "least_direct_gap_eV": 5.37, "least_direct_gap_at": "Γ", "band_gap_with_spin_orbit_eV": 4.41}, "structure": {"cell": {"a": 3.091, "c": 5.022}, "sites": [["Al", "1a", 0, 0, 0], ["Si", "1b", "1/3", "2/3", 0.4894], ["C", "1a", 0, 0, 0.6011], ["N", "1b", "1/3", "2/3", 0.1293]], "relaxed_in": "r²SCAN", "starting_structure": "a calculated one from the Materials Project"}, "ground_state": {"method": "r²SCAN", "program": "dft", "energy_above_hull_meV_per_atom": 38, "band_gap_eV": 3.88, "magnetic_order": "none"}, "notes_on_the_results": {"notes": ["Spin–orbit coupling doesn't change the gap in r²SCAN on this structure, and so is taken not to change HSE06's."], "on_the_method": {"known_error": "In our tests on crystals other than halides to which it gave 4 to 6 eV, HSE06 missed 14 measured band gaps by 0.4 eV on average, nearly always too narrow, and 28 edges of absorption by as much, either way."}}, "run_times": {"this_property": ["HSE06 single point with band energies (4 atoms, 144 k-points, bands at 3 k-points): 6 s on 16 vCPUs (AMD EPYC).", "r²SCAN+SOC single point with band energies (4 atoms, 243 k-points, with a search for the band edges): 9 s on 4 vCPUs (AMD EPYC).", "Together these used 2.2 vCPU-minutes.", "Of these, the runs added for a study of the band edges with spin–orbit coupling used 36 vCPU-seconds."]}}